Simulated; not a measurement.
{"film": "amorphous Na₂Si₂O₅", "guest": "Tl", "method": "Plane-wave PAW DFT in our DFT code, at Γ, in fixed periodic cells with one added atom of the guest. Many starts were proposed by a learned potential, and r²SCAN found every structure here, with a cutoff of 330 eV, coarse grids and a held total spin. Energies are single points at those structures, with a free spin and the program's search for lower electronic states, in r²SCAN, r²SCAN+rVV10 and PBEsol at 570 eV, and in HSE06 and DD-PBE0 at 510 eV. (The cutoffs are smooth, and the program's warnings quote their upper ends, 10% higher.) Another method may prefer another site, spin or path than r²SCAN's. DD-PBE0 is PBE0 with 1/ε∞ of exact exchange, here 0.44. A full shell with a wide gap was tested for a magnetic state only in r²SCAN. There is no spin–orbit coupling, and no thermal or zero-point term. A cell's highest filled and lowest empty Kohn–Sham levels are given where they lie at the guest, shifted for its images, which can put them outside the gap.", "cells": "The film is modelled by 6 periodic cells, with no surface, which were chosen from 8 for a low energy, a wide gap and few dangling bonds. First the learned potential PET-MAD-S 1.6 quenched them from the melt at a median rate of about 70 K/ps, with springs to keep hot anions from pairing. r²SCAN, in an earlier build of our DFT code, then aged each by keeping whichever of over 100 local disturbances lowered it, and r²SCAN+rVV10 relaxed it to zero stress. This record uses 2 of them.", "check_against_measurements": "We found no measured energy of solution or charge level to check these against. Ten ions' bonds in silica, two silicate glasses and As₂Se₃ were a mean of 3.7% from those in X-ray absorption, and mostly too long, which missed our mark of 3%. The measured ions have compensating charges nearby, which these lack, and six are in a glass of another composition.", "known_errors": "Cells scatter by a median 0.14 eV, and in 10 trials another seed's first search moved the stablest energy by a mean of 0.15 eV (each about 6% of a typical one), and at worst by 0.65 eV. In cells four times as large, 9 energies at charge +1 moved by a mean of 0.02 eV (about 1%), 16 at +2 by 0.10 eV (2%), and 10 at higher charges by 0.25 eV (5%), and at worst by 0.53 eV. About a tenth of charged sites have a potential that is centred away from the guest, and can be further off. VASP's r²SCAN, at the same structures, differed from 21 energies of solution by a mean of 0.04 eV (1.5%). A search twice as hard found a site over 0.1 eV lower for 16 of 81 charges, and ended that much higher for 3. Real films have rarer and deeper sites, and other defects, than a few small cells do, and their density may differ.", "film_alone": {"atoms_in_a_cell": {"Na": 24, "O": 60, "Si": 24}, "density_g_per_cm3": 2.49, "r²SCAN_permittivity_at_Γ_as_a_median_of_three_cells": {"static": 5.92, "optical": 2.27}, "gap_at_Γ_eV": {"r²SCAN": 4.28, "r²SCAN+rVV10": 4.16, "PBEsol": 3.69, "HSE06": 5.36, "DD-PBE0": 8.0}}, "definitions": "An energy of solution is that of moving one atom from its own crystal (hcp Tl, relaxed in each semilocal method on a dense mesh), or from the vacuum, to the lowest site found in a cell. Any electrons go to or from the middle of that method's gap. A real contact sets another Fermi level, and each eV higher adds the charge × 1 eV, so a negative energy needn't mean that the metal dissolves. A charge is the whole cell's, and needn't be the guest's oxidation state. Its images are corrected by Kumagai and Oba's scheme. Charges from 0 to +3 were tried. A learned potential relaxed over 100 starts in a cell, in its voids and its bonds, and at each charge r²SCAN relaxed the lowest few and some others. In cell 1 r²SCAN also started from low sites found there for Ru and K. In cell 2 r²SCAN also started from low sites found there for Mo, Mn and La. The guest replaces no atom, so a slow reaction with the film could end lower. A charge has values only if r²SCAN leaves no loose electron, hole or spin in the film in at least half of the cells, though the film's own bonds may take up or give a pair of electrons. A level under 0 or over the gap lies in a band. Two of the film's atoms count as bonded up to 0.33 Å over their covalent radii's sum, unless both are Si, Ge, B or P and they share two or more N, O or C neighbours. A bond is listed as broken or made only if their distance also changes by over 0.5 Å, and a metal's contacts with metals, Si or Ge aren't listed.", "stablest_charge_at_mid-gap": {"r²SCAN": "+1", "r²SCAN+rVV10": "+1", "PBEsol": "+1", "HSE06": "+1", "DD-PBE0": "+1"}, "its_mean_energy_of_solution_eV": {"from_its_crystal": {"r²SCAN+rVV10": 0.1, "PBEsol": 0.45}, "from_the_free_atom": {"r²SCAN": -1.8, "r²SCAN+rVV10": -2.25, "PBEsol": -1.93, "HSE06": -1.69, "DD-PBE0": -1.99}}, "references'_moments_μB": {"the_free_atom": 1.0}, "mean_charge_levels_over_the_valence_edge_eV": {"r²SCAN": {"+3/+1": 0.45, "+1/0": 3.65}, "r²SCAN+rVV10": {"+3/+1": 0.45, "+1/0": 3.62}, "PBEsol": {"+3/+1": 0.34, "+1/0": 3.45}, "HSE06": {"+3/+1": 1.33, "+1/0": 4.54}, "DD-PBE0": {"+3/+1": 2.98, "+1/0": 6.08}}, "methods_agree_on": {"the_stablest_charge": true, "the_sign_from_its_crystal": true, "the_sign_from_the_free_atom": true}, "by_charge": {"0": {"mean_from_its_crystal_eV": {"r²SCAN": 1.79, "r²SCAN+rVV10": 1.64, "PBEsol": 2.06}, "mean_from_the_free_atom_eV": {"r²SCAN": -0.3, "r²SCAN+rVV10": -0.71, "PBEsol": -0.33, "HSE06": 0.17, "DD-PBE0": 0.09}, "r²SCAN_lowest_sites": {"cell 1": {"from_its_crystal_eV": 1.96, "film's_bonds_changed": {"broken": {"Na–O": 1}}, "neighbours_Å": "O 2.40, Na 2.88, Na 2.90, Na 2.99, Na 3.12", "guest's_Bader_charge_e": 0.04, "cell's_moment_μB": 1.0, "guest's_Hirshfeld_moment_μB": 0.5, "highest_filled_level": {"over_the_film's_valence_edge_eV": 3.42, "share_on_the_guest": 0.45}, "atoms_within_3.6_Å_of_the_guest_xyz": "O 0.48 -1.89 -1.40; O 2.35 0.77 -1.11; Na -2.86 0.31 0.19; Na 2.77 -0.69 0.47; Na -0.27 2.94 0.45; Na -0.63 -2.36 1.93; O -2.49 -2.05 0.43; Si 1.73 1.41 -2.39; O -2.08 2.08 1.45; Na -1.46 -1.62 -2.49; O 0.69 2.64 -1.94; Si 1.17 -3.14 -0.78; O 0.92 0.44 -3.38; O 0.64 1.19 3.32; O 1.81 2.72 1.50"}, "cell 2": {"from_its_crystal_eV": 1.62, "film's_bonds_changed": {"broken": {"Na–O": 2}, "made": {"Na–O": 1}}, "neighbours_Å": "Na 3.00, Na 3.01, Na 3.17", "guest's_Bader_charge_e": 0.09, "cell's_moment_μB": 1.0, "guest's_Hirshfeld_moment_μB": 0.52, "highest_filled_level": {"over_the_film's_valence_edge_eV": 3.55, "share_on_the_guest": 0.46}, "atoms_within_3.6_Å_of_the_guest_xyz": "O -1.15 1.39 -2.14; O -1.07 0.66 2.52; O 2.04 -0.36 -1.94; Na -1.60 -0.81 -2.41; Na 2.44 1.51 -0.91; Na -0.36 2.65 1.70; O 2.93 -0.75 1.52; Na 0.78 -0.52 3.44"}}}, "+1": {"mean_from_its_crystal_eV": {"r²SCAN+rVV10": 0.1, "PBEsol": 0.45}, "mean_from_the_free_atom_eV": {"r²SCAN": -1.8, "r²SCAN+rVV10": -2.25, "PBEsol": -1.93, "HSE06": -1.69, "DD-PBE0": -1.99}, "r²SCAN_lowest_sites": {"cell 1": {"charge_correction_in_that_eV": 0.17, "film's_bonds_changed": {"broken": {"Na–O": 4}, "made": {"Na–O": 4}}, "neighbours_Å": "O 2.50, Na 3.07, Na 3.63", "guest's_Bader_charge_e": 0.78, "cell's_moment_μB": 0, "atoms_within_3.6_Å_of_the_guest_xyz": "O 0.90 -1.87 1.40; O -1.89 0.16 -1.95; O -1.84 -2.16 0.19; O -1.86 -0.41 2.23; O 1.59 2.41 0.86; Na 2.53 -1.72 -0.22; Na -3.23 -0.32 -0.30; O 1.49 -1.75 -2.35; O 3.16 0.21 0.92; Si -2.09 -1.98 1.73; Na -1.56 -2.08 -2.16; Si 2.56 1.42 1.73; O 1.54 0.82 2.91; O 1.19 2.81 -1.72"}, "cell 2": {"from_its_crystal_eV": 0.33, "charge_correction_in_that_eV": 0.24, "film's_bonds_changed": {"broken": {"Na–O": 2}, "made": {"Na–O": 1}}, "neighbours_Å": "O 2.64, Na 3.02", "guest's_Bader_charge_e": 0.78, "cell's_moment_μB": 0, "lowest_empty_level": {"over_the_film's_valence_edge_eV": 3.66, "share_on_the_guest": 0.44}, "atoms_within_3.6_Å_of_the_guest_xyz": "O 1.92 0.16 -1.80; O -0.95 1.16 2.36; O -1.12 1.86 -1.79; Na -1.76 -0.19 -2.45; O -0.77 -3.05 0.61; Na 2.44 2.04 -0.90; O 2.93 -0.20 1.61; O -1.70 -2.31 -1.81; O -2.93 -0.59 1.76"}}}, "+2": {"mean_from_its_crystal_eV": {"r²SCAN": 2.26, "r²SCAN+rVV10": 2.01, "PBEsol": 2.2}, "mean_from_the_free_atom_eV": {"r²SCAN": 0.18, "r²SCAN+rVV10": -0.34, "PBEsol": -0.19, "HSE06": 0.02, "DD-PBE0": -0.56}, "r²SCAN_lowest_sites": {"cell 1": {"from_its_crystal_eV": 2.27, "charge_correction_in_that_eV": 0.83, "film's_bonds_changed": {"broken": {"Na–O": 12, "Si–O": 1}, "made": {"Na–O": 10, "Si–O": 1}}, "neighbours_Å": "O 2.27, O 2.43, O 2.50, O 2.51, O 2.68, Na 3.19", "guest's_Bader_charge_e": 1.15, "cell's_moment_μB": 1.0, "guest's_Hirshfeld_moment_μB": 0.37, "highest_filled_level": {"over_the_film's_valence_edge_eV": 0.45, "share_on_the_guest": 0.35}, "lowest_empty_level": {"over_the_film's_valence_edge_eV": 1.12, "share_on_the_guest": 0.37}, "atoms_within_3.6_Å_of_the_guest_xyz": "O -0.34 2.12 -0.72; O 2.25 0.21 -0.89; O -0.31 -2.44 -0.43; O -2.31 0.01 -0.97; O -1.96 0.57 1.73; O 1.95 -0.59 2.08; Si -2.93 0.48 0.43; Na 0.26 0.44 3.15; Si 2.57 1.76 -1.16; Na 1.30 -2.45 -1.93; Si -0.01 2.53 -2.25; Si 1.89 -2.16 2.03; Na -2.28 -2.22 -1.54; Si -0.24 -3.46 0.77; O 0.38 -2.81 2.16"}, "cell 2": {"from_its_crystal_eV": 2.25, "charge_correction_in_that_eV": 0.79, "film's_bonds_changed": {"broken": {"Na–O": 32, "Si–O": 1}, "made": {"Na–O": 34, "Si–O": 1}}, "neighbours_Å": "O 2.32, O 2.33, O 2.36, O 2.45, O 2.48", "guest's_Bader_charge_e": 1.18, "cell's_moment_μB": 1.0, "guest's_Hirshfeld_moment_μB": 0.42, "highest_filled_level": {"over_the_film's_valence_edge_eV": 0.26, "share_on_the_guest": 0.4}, "lowest_empty_level": {"over_the_film's_valence_edge_eV": 1.11, "share_on_the_guest": 0.4}, "atoms_within_3.6_Å_of_the_guest_xyz": "O -1.97 1.07 -0.61; O 1.89 -0.81 1.10; O 0.92 2.11 0.52; O 0.69 0.35 -2.32; O -0.07 -2.00 -1.46; Si 0.34 -1.16 -2.75; Na -0.63 2.16 -2.31; Na -2.39 1.00 1.98; Si 1.59 -1.38 2.54; Na 2.43 -2.29 -0.74; O 0.49 -0.61 3.44; Na 3.46 0.72 0.48"}}}, "+3": {"mean_from_its_crystal_eV": {"r²SCAN": 3.66, "r²SCAN+rVV10": 3.36, "PBEsol": 3.47}, "mean_from_the_free_atom_eV": {"r²SCAN": 1.58, "r²SCAN+rVV10": 1.01, "PBEsol": 1.09, "HSE06": 1.02, "DD-PBE0": 0.04}, "r²SCAN_lowest_sites": {"cell 1": {"from_its_crystal_eV": 3.68, "charge_correction_in_that_eV": 2.07, "film's_bonds_changed": {"broken": {"Na–O": 11, "Si–O": 1}, "made": {"Na–O": 8, "Si–O": 1}}, "neighbours_Å": "O 2.16, O 2.27, O 2.29, O 2.42, O 2.45, O 2.46", "guest's_Bader_charge_e": 1.66, "cell's_moment_μB": 0, "lowest_empty_level": {"over_the_film's_valence_edge_eV": 1.01, "share_on_the_guest": 0.35}, "atoms_within_3.6_Å_of_the_guest_xyz": "O -0.28 2.03 -0.68; O -0.28 -2.22 -0.36; O 2.13 0.19 -0.81; O -2.18 0.00 -1.05; O -1.81 0.56 1.56; O 1.50 -0.53 1.87; Si -2.86 0.49 0.31; Si 2.56 1.71 -1.16; Na 0.11 0.50 3.29; Si 0.00 2.49 -2.22; Si 1.77 -2.10 1.95; Na 1.27 -2.40 -2.01; Si -0.26 -3.42 0.71; Na -2.25 -2.23 -1.66"}, "cell 2": {"from_its_crystal_eV": 3.64, "charge_correction_in_that_eV": 2.07, "film's_bonds_changed": {"broken": {"Na–O": 32, "Si–O": 1}, "made": {"Na–O": 32, "Si–O": 1}}, "neighbours_Å": "O 2.16, O 2.16, O 2.17, O 2.27, O 2.29", "guest's_Bader_charge_e": 1.69, "cell's_moment_μB": 0, "lowest_empty_level": {"over_the_film's_valence_edge_eV": 1.07, "share_on_the_guest": 0.35}, "atoms_within_3.6_Å_of_the_guest_xyz": "O -2.09 0.52 -0.15; O 0.64 1.91 0.79; O 1.52 -0.88 1.28; O -0.28 -1.99 -1.06; O 0.60 0.14 -2.21; Si 0.19 -1.40 -2.49; Si 1.66 2.86 -0.04; Si 1.34 -1.57 2.72; Na -0.70 1.91 -2.81; Na 3.39 0.44 0.80; Na -2.52 0.67 2.35; Na 2.37 -2.63 -0.51; O 1.15 2.99 -1.61; Si -3.30 0.82 -1.13"}}}}, "run_times": ["the guest's starting places, by geometry alone, 2 runs: 10 s each on 4 vCPUs (AMD EPYC 9755).", "relaxations with a learned potential, and not DFT, 16 runs (109 atoms): 5 to 42 s each on one shared H100.", "relaxations at each charge, in r²SCAN at the searches' cutoff, in our DFT code, 2 runs (109 atoms): 82 to 87 s each on one H100.", "relaxations at each charge, in r²SCAN at the searches' cutoff, in our DFT code, 9 runs (109 atoms): 316 to 781 s each on 4 vCPUs (AMD EPYC 9755, AMD EPYC 9845).", "relaxations of the film with the guest taken out, in r²SCAN at the searches' cutoff, in our DFT code, 6 runs (108 atoms): 246 to 811 s each on 4 vCPUs (AMD EPYC 9755).", "single points in r²SCAN, with the search for lower states, in our DFT code, 6 runs (108 atoms): 98 to 150 s each on 8 vCPUs (AMD EPYC 9755).", "single points in r²SCAN, then r²SCAN+rVV10, then PBEsol, with the search for lower states, in our DFT code, 10 runs (108 to 109 atoms): 43 to 290 s each on 8 vCPUs (AMD EPYC, AMD EPYC 9755).", "single points in HSE06, then DD-PBE0, with the search for lower states, in our DFT code, 2 runs (108 atoms): 13 to 14 s each on one H200.", "single points in HSE06, then DD-PBE0, with the search for lower states, in our DFT code, 8 runs (109 atoms): 14 to 42 s each on one H100.", "the free atom in r²SCAN, in our DFT code (1 atoms): 1,729 s on 8 vCPUs (Intel Xeon).", "the free atom in r²SCAN+rVV10, in our DFT code (1 atoms): 663 s on 8 vCPUs (AMD EPYC).", "the free atom in PBEsol, in our DFT code (1 atoms): 1,357 s on 8 vCPUs (Intel Xeon).", "the free atom in HSE06, in our DFT code (1 atoms): 475 s on 8 vCPUs (Intel Xeon).", "the free atom in DD-PBE0, in our DFT code (1 atoms): 497 s on 8 vCPUs (Intel Xeon).", "the guest's own crystal, relaxed in r²SCAN, in our DFT code (2 atoms): 27 s on 8 vCPUs (AMD EPYC).", "the guest's own crystal, relaxed in r²SCAN+rVV10, in our DFT code (2 atoms): 35 s on 8 vCPUs (Intel Xeon).", "the guest's own crystal, relaxed in PBEsol, in our DFT code (2 atoms): 21 s on 8 vCPUs (Intel Xeon)."]}